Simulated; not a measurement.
{"material": "amorphous Hf₅₁Al₃₃Zr₁₆ oxide", "family": "amorphous high-κ oxides", "design": {"base": "Hf", "second": "Al", "second_percent": 33, "third": "Zr", "third_percent": 16, "fourth": null, "fourth_percent": 0, "nitrogen": 0}, "nominal_atomic_percent": {"Al": 11.64, "Hf": 17.99, "O": 64.73, "Zr": 5.64}, "method": "One cell of this glass, which learned potentials quenched from the melt and DFT then relaxed. One cell's values scatter about the glass's. Springs kept the hot anions from pairing. So fast a quench leaves more disorder than a real glass has, and the composition may really crystallise or unmix. VASP then calculated the cells in r²SCAN+rVV10 at one k-point, without spin. A cell counts as relaxed if no force is over 0.15 eV/Å. A learned potential proposes how the ions follow a strain or a field, and directions in which it slides are pinned. That can leave one cell's modulus a fifth too high. The moduli are Voigt's averages, an upper bound. Neighbours are counted within 1.32 times the cation's usual distance to its three nearest anions, and their means are over the cations. The mean bond length averages each kind of bond's median. The formation energy is from the elements' crystals and molecules, whose runs had their own cutoff and k-meshes, with no correction. The electrons' responses are plain r²SCAN's. The spectrum is of independent electrons on a finer mesh, with the empty bands raised by HSE06's shift. Tauc's line is fitted where α is 30,000 to 200,000 per cm, and no gap is given where it ends well below the cells' lowest transitions. The index is at 633 nm, from ε∞ in a finite field, with that spectrum's dispersion.", "check_against_measurements": {"summary": "Against measurements on dense films and bulk glasses of oxides and oxynitrides, this method's mean error, and its root-mean-square error in a change, were: density 1% low and 5% (45 cases); Young's modulus 18% low and 21% (29 cases); index 1% high and 3% (34 cases); dielectric constant κ 3% low and 37% (76 cases); Tauc gap 13% low and 23% (31 cases, and 1 with no value). Over amorphous materials of all sorts, they were 1% high and 2% for 50 bond lengths, and 1% high and 13% for 53 coordination numbers. No formation energy or thermal conductivity was compared.", "properties": {"density": {"bar": "met", "least_change_taken_as_resolved": "12%"}, "Young's modulus": {"bar": "missed, with an error in a change of 21% (23% among films), against a bar of 11% and 64% for predicting no change", "least_change_taken_as_resolved": "26%"}, "refractive index": {"bar": "missed, with an error in a change of 4.1% among films, against a bar of 3.5% and 19% for predicting no change", "least_change_taken_as_resolved": "7%"}, "dielectric constant κ": {"bar": "missed, with an error in a change of 37% (45% among films), against a bar of 15% and 90% for predicting no change", "least_change_taken_as_resolved": "57%"}, "Tauc gap": {"bar": "missed, with an error in a change of 23%, against a bar of 9% and 39% for predicting no change", "least_change_taken_as_resolved": "26%"}, "mean bond length": {"bar": "missed, with an error in a change of 2.7% among films, against a bar of 2% and 22% for predicting no change", "least_change_taken_as_resolved": "4%"}, "mean coordination number": {"bar": "missed, with an error in a change of 13% (15% among films), against a bar of 10% and 69% for predicting no change", "least_change_taken_as_resolved": "17%"}}}, "atoms_in_the_cell": {"Al": 12, "Hf": 18, "O": 66, "Zr": 6}, "density_g_per_cm3": 7.156, "youngs_modulus_gpa": 172.812, "mean_coordination": 5.917, "mean_bond_length_angstrom": 2.039, "formation_energy_ev_per_atom": -3.558, "static_dielectric_constant": 16.613, "refractive_index": 2.009, "tauc_gap_ev": 5.28, "bulk_modulus_gpa": 149.568, "shear_modulus_gpa": 66.088, "electronic_dielectric_constant": 3.929, "hse06_gap_between_levels_at_gamma_ev": 5.273, "failures": [], "structure_from_the_learned_potential": {"cubic_cell_side_angstrom": 10.621, "positions_angstrom": {"Al": [[4.92, 2.426, 6.273], [7.297, 5.774, 1.307], [7.637, 0.969, 5.978], [0.739, 9.104, 8.769], [7.542, 3.537, 7.184], [5.879, 7.823, 9.784], [3.02, 1.904, 9.011], [10.49, 1.036, 10.471], [4.787, 4.804, 2.917], [4.342, 0.077, 3.784], [4.569, 2.545, 1.659], [4.835, 0.008, 8.025]], "Hf": [[3.152, 8.208, 7.444], [0.571, 6.487, 10.186], [2.442, 6.775, 4.13], [7.202, 8.766, 7.087], [10.333, 9.353, 5.61], [10.102, 6.941, 2.739], [4.864, 5.732, 6.078], [8.763, 0.269, 2.489], [8.591, 8.74, 0.188], [4.222, 0.034, 0.387], [7.846, 6.266, 5.023], [6.059, 8.193, 2.489], [7.271, 1.669, 10.278], [2.323, 0.966, 5.623], [1.098, 9.676, 2.472], [9.318, 3.917, 0.741], [2.011, 3.707, 0.471], [5.584, 4.343, 9.448]], "O": [[1.73, 2.553, 4.586], [9.53, 6.241, 0.89], [10.2, 10.403, 3.887], [5.036, 8.654, 8.291], [0.239, 4.515, 10.19], [3.298, 1.934, 0.447], [6.649, 2.584, 5.87], [7.707, 1.03, 4.118], [0.188, 0.586, 1.52], [4.309, 1.337, 5.036], [8.175, 2.161, 1.706], [3.917, 5.402, 4.266], [6.37, 7.258, 6.065], [4.712, 0.841, 2.23], [6.322, 10.589, 6.908], [5.764, 6.043, 2.17], [2.158, 8.183, 9.41], [4.613, 1.806, 7.888], [4.953, 8.654, 0.545], [9.337, 2.359, 9.941], [9.078, 7.625, 6.336], [7.448, 8.403, 9.014], [7.131, 7.421, 0.627], [7.868, 7.383, 3.336], [7.48, 4.692, 10.542], [1.107, 7.749, 1.389], [8.502, 4.967, 6.677], [6.484, 4.912, 4.697], [3.541, 4.03, 1.848], [1.485, 5.407, 5.594], [0.449, 0.496, 6.313], [10.108, 8.174, 9.589], [3.566, 7.535, 5.614], [0.422, 3.41, 1.858], [3.357, 0.136, 9.217], [5.143, 6.232, 9.917], [8.548, 10.033, 6.185], [0.897, 6.114, 8.213], [5.609, 3.246, 2.942], [1.05, 8.64, 7.067], [0.729, 8.134, 4.088], [6.047, 4.741, 7.521], [9.673, 8.874, 1.947], [1.246, 2.146, 9.776], [9.39, 3.194, 4.376], [3.593, 7.519, 2.653], [2.647, 9.686, 1.151], [8.741, 2.028, 7.012], [2.522, 10.382, 3.893], [0.263, 3.861, 7.245], [8.249, 4.709, 2.431], [8.733, 0.103, 0.091], [3.914, 3.872, 6.273], [3.434, 10.111, 6.785], [5.362, 9.312, 3.888], [3.332, 3.768, 9.235], [5.929, 0.247, 9.778], [1.131, 5.692, 2.949], [3.556, 6.094, 7.607], [0.146, 0.092, 8.974], [2.357, 5.774, 0.219], [9.786, 5.865, 4.506], [2.128, 2.159, 7.388], [7.024, 2.877, 8.747], [5.69, 2.795, 0.29], [7.246, 9.709, 1.858]], "Zr": [[10.614, 1.932, 7.793], [10.333, 5.817, 6.64], [7.507, 3.101, 3.695], [3.114, 7.597, 0.737], [0.523, 3.905, 3.921], [2.319, 4.413, 7.432]]}}, "structure_relaxed_by_dft": {"cubic_cell_side_angstrom": 10.605, "positions_angstrom": {"Al": [[4.913, 2.431, 6.27], [7.292, 5.765, 1.311], [7.617, 0.964, 5.965], [0.74, 9.089, 8.754], [7.523, 3.535, 7.172], [5.878, 7.803, 9.766], [3.009, 1.902, 9.0], [10.468, 1.03, 10.446], [4.785, 4.791, 2.924], [4.337, 0.076, 3.789], [4.553, 2.537, 1.657], [4.84, 0.01, 8.028]], "Hf": [[3.143, 8.199, 7.436], [0.572, 6.48, 10.177], [2.44, 6.773, 4.119], [7.19, 8.749, 7.071], [10.306, 9.341, 5.597], [10.078, 6.936, 2.735], [4.857, 5.731, 6.058], [8.755, 0.262, 2.476], [8.575, 8.721, 0.188], [4.214, 0.031, 0.386], [7.836, 6.25, 5.012], [6.045, 8.174, 2.48], [7.263, 1.66, 10.263], [2.323, 0.959, 5.626], [1.099, 9.656, 2.459], [9.302, 3.911, 0.737], [2.002, 3.699, 0.478], [5.562, 4.321, 9.434]], "O": [[1.733, 2.558, 4.592], [9.501, 6.244, 0.884], [10.177, 10.387, 3.878], [5.035, 8.634, 8.277], [0.239, 4.507, 10.172], [3.287, 1.935, 0.443], [6.637, 2.582, 5.854], [7.692, 1.019, 4.108], [0.189, 0.584, 1.508], [4.307, 1.341, 5.033], [8.165, 2.162, 1.701], [3.897, 5.392, 4.258], [6.357, 7.244, 6.044], [4.687, 0.837, 2.229], [6.313, 10.577, 6.896], [5.759, 6.03, 2.172], [2.153, 8.164, 9.403], [4.606, 1.812, 7.885], [4.957, 8.641, 0.532], [9.323, 2.36, 9.917], [9.045, 7.618, 6.33], [7.445, 8.391, 9.001], [7.115, 7.402, 0.624], [7.868, 7.367, 3.316], [7.463, 4.672, 10.535], [1.107, 7.727, 1.386], [8.476, 4.96, 6.66], [6.454, 4.909, 4.69], [3.534, 4.025, 1.852], [1.493, 5.411, 5.594], [0.445, 0.494, 6.295], [10.1, 8.165, 9.584], [3.555, 7.528, 5.607], [0.411, 3.396, 1.86], [3.342, 0.135, 9.205], [5.128, 6.218, 9.903], [8.526, 10.018, 6.168], [0.908, 6.11, 8.204], [5.602, 3.232, 2.933], [1.049, 8.624, 7.051], [0.731, 8.124, 4.07], [6.037, 4.728, 7.51], [9.662, 8.868, 1.942], [1.238, 2.147, 9.76], [9.368, 3.201, 4.388], [3.61, 7.51, 2.643], [2.651, 9.657, 1.146], [8.716, 2.02, 7.002], [2.517, 10.361, 3.895], [0.259, 3.864, 7.226], [8.246, 4.712, 2.437], [8.73, 0.105, 0.081], [3.913, 3.874, 6.265], [3.434, 10.102, 6.778], [5.358, 9.295, 3.886], [3.333, 3.766, 9.226], [5.92, 0.239, 9.747], [1.129, 5.686, 2.94], [3.552, 6.094, 7.599], [0.148, 0.091, 8.949], [2.353, 5.754, 0.225], [9.785, 5.866, 4.508], [2.124, 2.16, 7.378], [7.015, 2.872, 8.737], [5.679, 2.772, 0.293], [7.233, 9.69, 1.832]], "Zr": [[10.589, 1.934, 7.776], [10.317, 5.811, 6.633], [7.494, 3.083, 3.686], [3.128, 7.571, 0.726], [0.522, 3.905, 3.921], [2.316, 4.42, 7.421]]}}, "run_times": ["melt and quench on the learned potential PET-MAD-S 1.6 (102 atoms): 8,041 s on 4 vCPUs (AMD EPYC).", "r²SCAN+rVV10 relaxation in VASP, 6 runs (97 to 102 atoms): 172 to 469 s each on 16 vCPUs (AMD EPYC).", "r²SCAN response to a field in VASP, 4 runs (99 to 102 atoms): 763 to 1,907 s each on 16 vCPUs (AMD EPYC, Intel Xeon).", "r²SCAN+rVV10 force constants in VASP, 4 runs (99 to 102 atoms): 388 to 820 s each on 16 vCPUs (AMD EPYC, Intel Xeon).", "r²SCAN+rVV10 elastic constants in VASP, 6 runs (97 to 102 atoms): 679 to 1,850 s each on 16 vCPUs (AMD EPYC, Intel Xeon).", "HSE06 levels in VASP, 4 runs (99 to 102 atoms): 176 to 252 s each on 16 vCPUs (AMD EPYC, Intel Xeon).", "r²SCAN optical spectrum in VASP, 4 runs (99 to 102 atoms): 369 to 735 s each on 16 vCPUs (AMD EPYC, Intel Xeon).", "melt and quench on the learned potential PET-MAD-S 1.6 (with VASP's single points, to correct its pressure), 5 runs (97 to 102 atoms): 3,555 to 9,560 s each on 4 vCPUs (AMD EPYC, Intel Xeon)."]}